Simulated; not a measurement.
{"layers_of": "CH", "formula": "CH", "series": "Only the coverage changes.", "face": "γ-TiAl(110)", "about": "Part of a network of reactions for the thermal atomic layer deposition of TiAl on itself. The slab was cut from the crystal at rev-vdW-DF2's lattice (a = 2.808, c = 4.064 Å), and is 8.4 Å thick, with its lowest 57% of atoms held and Al outermost. Its indices are those of the usual four-atom cell, whose a is √2 times that one. In rev-vdW-DF2 it had the lowest surface energy, by only 1 to 3%, of 8 endings of 5 low-index faces that aren't polar, each in its smallest cell, at chemical potentials midway between those of the film's equilibria with its two neighbouring solids. In rev-vdW-DF2's tests of this slab with Cl, CO and an adatom, a finer k-mesh than the energies' moved an energy of adsorption by up to 0.02 eV (1.3%), a wider cell (where the site was the same) by 0.02 eV (1.4%), and more held layers by 0.09 eV (6.0%), where the percentages are of those energies' mean size. The film is taken to be this form of the crystal, though it may grow in another, or be amorphous. The clean slab has no moment in rev-vdW-DF2, but r²SCAN+rVV10 has a magnetic state that is 5 meV an atom lower, which isn't used.", "method": "Plane-wave PAW DFT in our DFT code. rev-vdW-DF2 made the structures and vibrations, from starts that learned potentials proposed, and r²SCAN+rVV10, optB88-vdW and RPBE are single points on those structures. optB88-vdW is close kin to rev-vdW-DF2, so their agreement shows little. RPBE has no dispersion, so it binds large fragments too weakly, to the slab and to each other. A star marks what is adsorbed. Energies are electronic, with no zero-point energy unless they say so. PET-MAD ran with D3 dispersion. The slab is Al48Ti36, with its lowest 48 atoms held, in a cell of 1.37 nm² by 25 Å, with a dipole correction. Its k-mesh is 2×2 shifted for structures and 3×3 for energies, which are extrapolated from a Gaussian smearing of 0.2 eV. Each energy had a search for lower electronic states. rev-vdW-DF2's also tested for a magnet, and the other methods have spin only where it found one. Each layer is the lowest that was found with every copy whole and touching the slab, and with no atom of the slab over about 1.8 Å from its site. It has to repeat with the cell, so an order that doesn't fit is missed. Copies may not come within bonding distance, of about 1.25 single bonds, except by metal, Si or B atoms, or as bare P. Nothing here tests a layer against breaking up, or against a compound of the film.", "known_errors": ["Against 9 binding energies of H, O and small molecules on Ru, Rh and Ir, derived from measurements, the mean absolute error was 0.33 eV (29% of the mean size) in rev-vdW-DF2, 0.49 (43%) in r²SCAN+rVV10, 0.33 (29%) in optB88-vdW and 0.29 (25%) in RPBE. In rev-vdW-DF2, all of them were too strong. RPBE's error is mostly that of NH₃ and two alkanes, which it binds too weakly or not at all. In rev-vdW-DF2, 7 differences between them of over 0.2 eV (0.61 on average) were 25% off, and 100% had the right sign. So rev-vdW-DF2 missed our pass mark (0.2 eV and 25%, with differences under 50% off and 85% right in sign). Trends between faces are barely tested. No measured case had a halogen, a precursor or a large ligand, or was on Mo or a compound.", "Against the 7 densest layers seen in vacuum on Ru and Rh, the mean absolute error was 0.10 of a layer (17% of the mean size) in rev-vdW-DF2, 0.14 (23%) in r²SCAN+rVV10, 0.10 (17%) in optB88-vdW and 0.08 (14%) in RPBE. Ours end where one more molecule binds by under 30 kT, partly at assumed temperatures, and Cl's and Br's were 56% and 31% too dense in rev-vdW-DF2, though slow sticking may limit the measured ones. Against 2 measured falls of binding with coverage on Ru, the mean absolute error was 0.18 eV (41% of the mean size) in rev-vdW-DF2, 0.15 (34%) in r²SCAN+rVV10, 0.18 (40%) in optB88-vdW and 0.07 (16%) in RPBE. So rev-vdW-DF2 met our pass mark (20% in the layers, and 0.2 eV and 50% in the falls). No measured case was of a large ligand, or on Mo or a compound.", "For 42 random fragments and faces, a search twice as long from another seed differed by 0.010 eV a copy on average over 216 counts (4% of their mean change with coverage), and 0.24 at worst, where no atom of the slab had moved by over 0.8 Å. Where one had, it was 0.037 eV a copy on average over 69 counts (11% of their mean change with coverage), and 0.23 at worst.", "In 54 random cases with no spin in the narrower cells, VASP's r²SCAN+rVV10 gave the changes in a copy's mean energy with coverage within 0.011 eV of this program's on average (2.4% of their mean size), and 0.05 eV at worst."], "search": "At each count the learned potential PET-MAD began 80 to 96 relaxations, of ordered and random arrangements and of changes to the lowest. Another learned potential also ranked the lowest, with short anneals. DFT relaxed up to 4 of each count, and a lower one may exist.", "reaction": "CH4(g) → CH* + 1.5 H2(g)", "how_to_read": "A further copy's energy is the mean for those added since the row before. Structures have z from the clean slab's highest atom. Distances between copies leave out H. Only the last listed copy vibrates, with everything else still, and it needn't be a typical one.", "clean_face_in_rev-vdW-DF2": {"sides_Å": [[12.19, 0.0], [-4.06, 11.23]], "repeats_of_its_smallest_cell": 12, "work_function_eV": 4.29, "highest_atoms_Å": "Ti 6.10 0.00 -1.32; Ti 2.03 0.00 -1.32; Ti 10.16 0.00 -1.32; Ti 6.09 2.81 -1.32; Ti 2.03 2.81 -1.32; Ti 10.16 2.81 -1.32; Ti 6.09 5.62 -1.32; Ti 2.03 5.62 -1.32; Ti -2.03 5.62 -1.32; Ti 6.09 8.43 -1.32; Ti 2.03 8.43 -1.32; Ti -2.03 8.42 -1.32; Al 8.13 1.40 0.00; Al 4.06 1.40 0.00; Al 0.00 1.40 0.00; Al 8.13 4.21 0.00; Al 4.06 4.21 0.00; Al 0.00 4.21 0.00; Al 8.13 7.02 0.00; Al 4.06 7.02 0.00; Al 0.00 7.02 0.00; Al 8.13 9.83 0.00; Al 4.06 9.83 0.00; Al 0.00 9.83 0.00"}, "layers": [{"copies": 1, "per_nm²": 0.7, "each_further_copy_eV": {"rev-vdW-DF2": 0.69, "r²SCAN+rVV10": 0.75, "optB88-vdW": 0.67, "RPBE": 1.13, "range": "0.46 eV, 57% of their mean size (0.08 eV without RPBE)", "signs": "agree"}, "in_rev-vdW-DF2": {"copies_by_their_bonds": {"C to 2 Al and 2 Ti": 1}, "bonds_to_the_slab_Å": {"C–Al": "2.07", "C–Ti": "2.14 to 2.15"}, "mean_bader_charge_e": -1.84, "work_function_eV": 4.18, "largest_move_of_a_slab_atom_Å": 0.06, "the_last_copy's_wavenumbers_cm-1": "195 469 528 548 729 2930", "structure_Å": "C 2.03 9.83 0.33; H 2.03 9.82 1.43"}}, {"copies": 3, "per_nm²": 2.2, "each_further_copy_eV": {"rev-vdW-DF2": 0.66, "r²SCAN+rVV10": 0.73, "optB88-vdW": 0.64, "RPBE": 1.1, "range": "0.46 eV, 59% of their mean size (0.09 eV without RPBE)", "signs": "agree"}, "mean_of_all_copies_eV": {"rev-vdW-DF2": 0.67, "r²SCAN+rVV10": 0.74, "optB88-vdW": 0.65, "RPBE": 1.11}, "in_rev-vdW-DF2": {"copies_by_their_bonds": {"C to 2 Al and 2 Ti": 3}, "bonds_to_the_slab_Å": {"C–Al": "2.06 to 2.07", "C–Ti": "2.14 to 2.16"}, "to_the_nearest_other_copy_Å": "4.94 to 4.95", "mean_bader_charge_e": -1.85, "work_function_eV": 3.98, "largest_move_of_a_slab_atom_Å": 0.08, "the_last_copy's_wavenumbers_cm-1": "232 468 540 554 726 2928", "structure_Å": "C 2.04 9.84 0.31; H 2.04 9.88 1.42; C 6.10 7.02 0.33; H 6.09 7.02 1.44; C 10.15 4.20 0.31; H 10.15 4.15 1.42"}}, {"copies": 6, "per_nm²": 4.4, "each_further_copy_eV": {"rev-vdW-DF2": 0.97, "r²SCAN+rVV10": 1.04, "optB88-vdW": 0.96, "RPBE": 1.4, "range": "0.44 eV, 40% of their mean size (0.08 eV without RPBE)", "signs": "agree"}, "mean_of_all_copies_eV": {"rev-vdW-DF2": 0.82, "r²SCAN+rVV10": 0.89, "optB88-vdW": 0.8, "RPBE": 1.26}, "in_rev-vdW-DF2": {"copies_by_their_bonds": {"C to 2 Al and 2 Ti": 6}, "bonds_to_the_slab_Å": {"C–Al": "2.05 to 2.08", "C–Ti": "2.04 to 2.33"}, "to_the_nearest_other_copy_Å": "2.97 to 4.86", "mean_bader_charge_e": -1.8, "work_function_eV": 3.66, "largest_move_of_a_slab_atom_Å": 0.11, "the_last_copy's_wavenumbers_cm-1": "226 477 511 601 758 2954", "structure_Å": "C 2.03 9.81 0.36; H 2.03 9.88 1.46; C -2.03 7.08 0.34; H -2.03 6.85 1.42; C 10.16 4.11 0.38; H 10.16 4.40 1.44; C 6.10 4.21 0.37; H 6.11 4.29 1.47; C 2.03 1.45 0.35; H 2.04 1.38 1.45; C 6.09 9.81 0.37; H 6.10 9.89 1.47"}}, {"copies": 9, "per_nm²": 6.6, "each_further_copy_eV": {"rev-vdW-DF2": 1.5, "r²SCAN+rVV10": 1.62, "optB88-vdW": 1.41, "RPBE": 1.92, "range": "0.51 eV, 32% of their mean size (0.21 eV without RPBE)", "signs": "agree"}, "mean_of_all_copies_eV": {"rev-vdW-DF2": 1.04, "r²SCAN+rVV10": 1.13, "optB88-vdW": 1.01, "RPBE": 1.48}, "in_rev-vdW-DF2": {"copies_by_their_bonds": {"C to 2 Al and 2 Ti": 6, "C to 2 Al and 1 Ti": 3}, "bonds_to_the_slab_Å": {"C–Al": "1.97 to 2.07", "C–Ti": "2.02 to 2.43"}, "to_the_nearest_other_copy_Å": "2.91 to 3.41", "mean_bader_charge_e": -1.8, "work_function_eV": 3.67, "largest_move_of_a_slab_atom_Å": 0.43, "the_last_copy_is_bonded": "C to 2 Al and 1 Ti", "the_last_copy's_wavenumbers_cm-1": "386 428 509 599 668 3021", "structure_Å": "C -2.00 9.81 0.34; H -2.01 9.76 1.45; C 2.09 1.75 0.37; H 2.13 1.56 1.46; C 6.10 4.53 0.31; H 6.14 4.39 1.41; C -2.10 6.81 0.34; H -2.11 7.08 1.41; C 3.03 5.81 0.70; H 2.59 5.84 1.71; C 5.99 1.30 0.35; H 5.97 1.26 1.46; C 1.98 9.63 0.42; H 1.95 9.98 1.46; C 9.16 0.03 0.72; H 9.59 0.05 1.73; C -1.12 2.85 0.70; H -1.55 2.84 1.71"}}, {"copies": 12, "per_nm²": 8.8, "mean_of_all_copies_eV": {"rev-vdW-DF2": 1.13, "r²SCAN+rVV10": 1.22, "optB88-vdW": 1.07, "RPBE": 1.56}, "in_rev-vdW-DF2": {"copies_by_their_bonds": {"C to 2 Al and 2 Ti": 7, "C to 3 Al and 1 Ti": 3, "C to 4 Al": 1, "C to 2 Al and 1 Ti": 1}, "bonds_to_the_slab_Å": {"C–Al": "1.90 to 2.31", "C–Ti": "2.01 to 2.59"}, "to_the_nearest_other_copy_Å": "2.66 to 3.38", "work_function_eV": 3.54, "largest_move_of_a_slab_atom_Å": 1.39, "the_last_copy_is_bonded": "C to 3 Al and 1 Ti", "the_last_copy's_wavenumbers_cm-1": "208 454 550 678 744 2934", "structure_Å": "C -2.54 8.45 1.45; H -2.88 8.48 2.50; C 0.73 6.59 0.65; H 1.36 6.61 1.56; C 6.91 6.35 0.34; H 6.38 6.42 1.32; C 7.08 2.99 0.68; H 6.64 2.96 1.69; C 1.44 3.45 0.42; H 1.75 3.43 1.49; C 1.42 0.22 0.57; H 1.53 0.46 1.65; C 6.40 9.69 0.46; H 6.39 9.82 1.56; C 3.75 5.68 0.46; H 3.55 5.89 1.53; C 2.82 9.14 0.40; H 2.40 9.09 1.43; C 0.59 10.57 0.61; H 1.20 10.68 1.53; C 10.37 1.77 0.34; H 10.31 1.63 1.44; C 10.09 5.04 0.47; H 9.99 4.72 1.52"}}], "denser_layers": "With 15 copies DFT's relaxations left no such layer: two copies came within bonding distance (1 start); one of the slab's atoms left its site (1 start). So the last row is where the search ended, and a real layer may saturate before or after it.", "whether_the_methods_agree_on_further_copies": {"margin_eV": 0.05, "on_each_member's_sign": {"agree": 4, "disagree": 0}, "on_each_pair's_order": {"agree": 5, "disagree": 0, "too_close_to_tell": 1}}, "doubts": ["Some of these results are doubtful; see the notes after them."], "notes_on_the_results": {"doubts": ["With 12 in the cell, atoms of the slab move by up to 1.4 Å, which the listed structures don't show. So those energies include a lifting of atoms or a rebuilding of the face, which wasn't searched for itself. They can lie several eV a cell above the lowest, so no further copy's energy is listed between such a row and the next."]}, "run_times": ["a search for a fragment's layers with the learned potential PET-MAD (120 atoms): 2,019 s on 16 vCPUs (AMD EPYC).", "anneals by molecular dynamics, and relaxations with a learned potential, and not DFT, 6 runs (86 to 114 atoms): 98 to 106 s each on one shared H100.", "relaxations with a learned potential, and not DFT, 6 runs (86 to 114 atoms): 1 to 2 s each on one shared H100.", "rev-vdW-DF2 relaxation of a slab in our DFT code, 22 runs (84 to 114 atoms): 24 to 233 s each on 16 vCPUs (AMD EPYC).", "rev-vdW-DF2 single point on a slab in our DFT code, with a search for lower electronic states, 7 runs (84 to 108 atoms): 22 to 432 s each on 16 vCPUs (AMD EPYC).", "r²SCAN+rVV10 single point on a slab in our DFT code, with a search for lower electronic states, 6 runs (84 to 108 atoms): 85 to 237 s each on 16 vCPUs (AMD EPYC).", "optB88-vdW single point on a slab in our DFT code, with a search for lower electronic states, 6 runs (84 to 108 atoms): 35 to 69 s each on 16 vCPUs (AMD EPYC).", "RPBE single point on a slab in our DFT code, with a search for lower electronic states, 6 runs (84 to 108 atoms): 26 to 62 s each on 16 vCPUs (AMD EPYC).", "rev-vdW-DF2 force constants of an adsorbate by finite differences in our DFT code, 5 runs (86 to 108 atoms): 195 to 268 s each on 16 vCPUs (AMD EPYC)."]}